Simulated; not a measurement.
{"formula": "Sc2PdCuGa4", "space_group": "Amm2", "property": "phonon-limited electrical resistivity", "method": {"name": "Harmonic phonons and their coupling to the electrons by linear response in r²SCAN, without spin–orbit coupling, and then the Boltzmann equation, whose result our own script scales to the converged plasma energy", "program": "dft", "known_error": "In our tests it gave 0.35 to 1.6 times the measured resistivities of 37 compounds, and typically 0.85 times."}, "notes": ["The mesh of phonons stands for a supercell 12 Å wide. The electrons' smearing of 0.4 eV, with which the phonons were calculated, can hide a weak charge-density wave. For the sums over the Fermi surface, the phonons and their coupling were interpolated onto a much denser mesh.", "The resistivity that is given without an axis is the inverse of the conductivity's mean over directions, the mean free path is a mean too, and the plasma energy a root mean square.", "In our tests on 20 superconductors, λ in r²SCAN was typically 1.5 times the value inferred from experiment."], "caution": "Some of these results are doubtful; see the notes after them.", "values": {"resistivity_300K_microohm_cm": 28, "resistivity_by_axis_300K_microohm_cm": {"a": 50, "b": 22, "c": 25}, "resistivity_rise_300K_percent_per_K": 0.36, "resistivity_77K_microohm_cm": 4.4, "resistivity_of_8nm_wire_along_best_of_three_axes_300K_microohm_cm": 41, "current_weighted_mean_free_path_300K_nm": 10, "drude_lifetime_300K_fs": 15, "electronic_thermal_conductivity_by_wiedemann_franz_300K_W_per_m_K": 26, "plasma_energy_eV": 3.4, "plasma_energy_by_axis_eV": {"a": 2.4, "b": 3.8, "c": 3.7}, "root_mean_square_fermi_speed_1e6_m_per_s": 0.48, "states_of_both_spins_at_fermi_level_per_eV_per_atom": 0.3, "electron_phonon_coupling_lambda": 0.26, "transport_electron_phonon_coupling": 0.28, "phonon_energy_below_which_half_of_the_transport_coupling_lies_meV": 17, "phonon_energy_below_which_half_of_the_resistivity_at_77K_lies_meV": 14}, "structure": {"cell": {"a": 6.405, "b": 4.183, "c": 9.737}, "sites": [["Sc", "2a", 0, 0, 0], ["Sc", "2b", 0.5, 0, 0.1642], ["Pd", "2a", 0, 0, 0.2859], ["Cu", "2b", 0.5, 0, 0.8786], ["Ga", "4c", 0.2051, 0, 0.7107], ["Ga", "4c", 0.3036, 0, 0.4542]], "relaxed_in": "r²SCAN", "starting_structure": "a calculated one from the Open Quantum Materials Database"}, "ground_state": {"method": "r²SCAN", "program": "dft", "energy_above_hull_meV_per_atom": 4, "magnetic_order": "none"}, "notes_on_the_results": {"notes": ["In μΩ cm, the resistivity is 1207 times the transport coupling, λ_tr, over the square of the plasma energy in eV, times 0.96 for how fully 300 K excites the phonons, and times 0.98 for the rest: the current favours the states that scatter least, and the bands change within kT of the Fermi level. The rise with temperature and the value at 77 K are by Ziman's formula, which at 77 K lay 10 to 80% above the full Boltzmann equation in our tests.", "The wire is a square one along b, the best of three directions at right angles, whose walls scatter every electron diffusely. Wires in other directions may differ: in our two tests on cubic metals, they gave up to 7% more in NiAl, and about twice as much in ReO₃.", "The mean free path isn't scaled to the converged plasma energy, and its convergence with the mesh for the Fermi surface wasn't checked. With an eighth of the points on the mesh for the Fermi surface, the resistivity comes out within 1%, and the wire's differs by under 1%. The full mesh's density of states is within 3% of the converged one. The phonons' own mesh wasn't refined. At q = (0, 0.5, 0.5), q = (0.5, 0, 0) and q = (0.5, 0, 1) in the reciprocal axes of the cell that is given, where a distortion would double the primitive cell, the phonons are merely interpolated, so an instability there could be missed."]}, "run_times": {"this_property": ["r²SCAN single point, 2 runs (8 atoms): 10 s (72 k-points) and 40 s (750 k-points) on 4 vCPUs (Intel Xeon).", "r²SCAN relaxation (8 atoms, 288 k-points, 4 steps): 10 s on 16 vCPUs (Intel Xeon).", "r²SCAN DFPT electron–phonon coupling with its ground state, Boltzmann resistivity and Eliashberg equations (8 atoms, 324 k-points, 12-point q-mesh, 6,144-point fine k- and q-mesh): 40 min on 60 vCPUs (Intel Xeon).", "Together these used 40 vCPU-hours."]}}